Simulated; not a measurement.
{"formula": "MgHgTe2", "space_group": "R3m", "property": "vacancy", "of": {"defect": "Hg vacancy", "charge": 0}, "method": {"name": "r²SCAN+rVV10 supercell, relaxed in a fixed cell", "program": "dft", "known_error": "In 25 pure metals the vacancy's energy was 0.3 eV from the measured one on average and up to 1.1 eV off, and five vacancies other than O's in compounds with a gap were 0.2 to 1.1 eV too low; no alloy or metallic compound was checked, and of magnetic compounds only two oxides, whose O vacancies were 0.3 and 0.9 eV too high."}, "notes": ["It is in a supercell of 64 atoms that repeats every 13.0 Å.", "In the compound the chemical potential of Hg is at most its element's, and wherever it is lower, the vacancy costs less by as much.", "This functional tends to spread holes that may really be localised, with a distortion and a deep level, and no starting structure was made to localise a single one.", "Only the neutral defect was calculated, though in a crystal with a gap a charged one may cost less.", "The values leave out spin–orbit coupling.", "The remaining notes are on the crystal's structure and ground state.", "The ground state's two gaps alone don't show whether spin–orbit coupling has inverted the bands.", "Without spin–orbit coupling, a narrow gap in r²SCAN+rVV10 of a compound of Sb, Te, Hg or Tl can be too wide as well as too narrow.", "With spin–orbit coupling a gap in r²SCAN+rVV10 is usually too narrow, unless the bands are inverted, so it needn't be nearer the real one than the gap without."], "caution": "Some of these results are doubtful; see the notes after them.", "values": {"formation_energy_with_its_atom_put_in_its_element_eV": 1.82, "the_same_with_no_atom_moved_eV": 2.31, "element_as": "solid Hg (space group R-3m)", "change_of_net_moment_muB": 0.0}, "structure": {"cell": {"a": 4.598, "c": 22.305}, "sites": [["Mg", "3a", 0, 0, 0], ["Hg", "3a", 0, 0, 0.4982], ["Te", "3a", 0, 0, 0.371], ["Te", "3a", 0, 0, 0.8747]], "relaxed_in": "r²SCAN+rVV10", "starting_structure": "a calculated one from the Alexandria database"}, "ground_state": {"method": "r²SCAN+rVV10", "program": "dft", "energy_above_hull_meV_per_atom": 11, "magnetic_order": "none"}, "notes_on_the_results": {"notes": ["Relaxing moves the nearest atoms: 4 Te by 0.20 to 0.34 Å inwards.", "The crystal's gap in r²SCAN+rVV10 is 0.63 eV, and the vacancy leaves 2.0 holes in the valence band or near it. Electrons or holes crowd the band of so small a cell, and an estimate of that, 0.19 eV, has been taken off the energy. Even so, the vacancy's energy can lie 0.5 eV from a lone one's.", "A learned potential (PET-OMat) gave DFT its first guess, and found no other low minimum by pushing the atoms around this vacancy. From the undistorted crystal, DFT reached the same energy. Two further starting structures for DFT had a new bond between two of the vacancy's anions. Those gave no clearly lower form. Also relaxed: the same site from a starting structure with bonded anions, 0.02 eV higher, but 0.17 eV lower without our estimates for crowded bands (its largest move is Te's 0.90 Å and its shortest new contact is Te–Te at 2.81 Å); the same site from a starting structure with bonded anions, 0.46 eV higher (its largest move is Te's 1.26 Å and its shortest new contact is Te–Te at 2.85 Å). A hybrid might put the form with bonded anions lowest, since a functional without exact exchange favours holes that are spread out. HSE with 34.5% exact exchange and spin–orbit coupling puts the Te–Te pair of CdTe's Cd vacancy 0.52 eV under the tetrahedral form (Kavanagh et al., arXiv:2103.00984)."]}, "run_times": {"this_property": ["The learned potential PET-OMat, relaxations of a supercell with a vacancy (63 atoms, 1 defect position): 21 s on 16 vCPUs (Intel Xeon).", "r²SCAN+rVV10 relaxation in a fixed cell, 2 runs (4 k-points, 5 steps): 31 s (63 atoms) and 1.7 min (64 atoms) on 16 vCPUs (Intel Xeon).", "r²SCAN+rVV10 relaxation in a fixed cell, 2 runs (63 atoms, 4 k-points): 3.2 min (8 steps) and 5.9 min (10 steps) on 4 vCPUs (Intel Xeon).", "r²SCAN+rVV10 single point, 5 runs (63 atoms): from 43 s (4 k-points, spin-polarised) to 1.9 min (3×3×3 k-mesh) on 16 vCPUs, summing to 6.8 min.", "r²SCAN+rVV10 single point, 3 runs (63 atoms, 4 k-points, spin-polarised): 1.9 to 2.8 min each on 4 vCPUs (Intel Xeon), summing to 7.0 min.", "r²SCAN+rVV10 single point, 5 runs: from 3 s (4 atoms, 64 k-points) to 4.9 min (63 atoms, 4 k-points, spin-polarised) on 4 vCPUs, summing to 9.9 min.", "r²SCAN+rVV10 relaxation in a fixed cell (63 atoms, 4 k-points, 5 steps): 57 s on 4 vCPUs (AMD EPYC 9R45).", "Together these used 4.3 vCPU-hours.", "Its runs, timed or not, include those on the perfect crystal, but not any shared ones behind its element's energy."]}}